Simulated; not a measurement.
{"formula": "YScPd", "space_group": "Pnma", "property": "surface energy and work function", "of": {"face": "(0 0 1)", "termination": "Y, with Pd at 0.66 Å beneath it as cut"}, "method": {"name": "r²SCAN on a slab", "program": "our DFT code", "known_error": "In our r²SCAN tests, work functions were 0.2 eV too low on average and up to 0.7 (37 faces of 16 crystals), and five elements' mean surface energies within 21% of measurement; compounds' are untested."}, "notes": ["The surface stress is rough: in our test on one face of a metal, it went from 0.8 to 1.9 N/m with the mesh and the thickness.", "The cut breaks 18.3 Y–Sc (3.33 to 3.46 Å), 12.2 Y–Pd (3.40 Å), 6.1 Sc–Pd (2.86 Å) and 6.1 Y–Y (3.69 Å) bonds per nm², for the two new faces together.", "The slab is bare and stoichiometric. A learned potential (PET-OMat) chose its cut and starting positions, from which r²SCAN relaxed it. A reconstruction may have been missed, and no other thickness was tried."], "values": {"surface_energy_J_per_m2": 1.23, "work_function_eV": 2.79, "tensile_surface_stress_averaged_over_directions_N_per_m": 0.9, "outer_atoms_move_out_from_slab_middle_A": {"Y": -0.04}}, "structure": {"cell": {"a": 6.956, "b": 4.712, "c": 8.386}, "sites": [["Y", "4c", 0.0207, 0.25, 0.1762], ["Sc", "4c", 0.1387, 0.25, 0.5765], ["Pd", "4c", 0.2568, 0.25, 0.903]], "relaxed_in": "r²SCAN", "starting_structure": "a guess, made by putting other elements into another crystal's structure, and relaxing or resizing it with learned potentials", "slab": {"atoms": 24, "thickness_A": 16.8, "surface_cell": {"a": 4.71, "b": 6.96, "gamma": 90.0}}}, "ground_state": {"method": "r²SCAN", "program": "our DFT code", "energy_above_hull_meV_per_atom": 0, "magnetic_order": "none"}, "notes_on_the_results": {"notes": ["The remaining notes are on the crystal's structure and ground state.", "An estimate puts this formula's other structure higher. It rests on a stored DFT result in VASP's r²SCAN, shifted by a fit to the scale of our DFT code's r²SCAN. Only the shift depends on a structure that a learned potential relaxed."]}, "run_times": {"this_property": ["The learned potential PET-OMat, first guess at the structure, which DFT may not use (12 atoms): 10 s on 4 vCPUs (Intel Xeon).", "The learned potential PET-OMat, screening and relaxations of candidate slabs, 4 runs (at most 112 atoms): from 34 s (1 face) to 3.2 min (13 faces) on 16 vCPUs, summing to 5.5 min.", "Our DFT code, r²SCAN relaxation in a fixed cell, 4 runs (24 atoms, cell with vacuum): from 42 s (32 k-points, 5 steps) to 53 s (40 k-points, 5 steps) on 16 vCPUs (AMD EPYC), summing to 3.2 min.", "Our DFT code, r²SCAN single point, 7 runs: from 20 s (12 atoms, 840 k-points) to 49 s (24 atoms, 84 k-points, cell with vacuum) on 16 vCPUs (AMD EPYC), summing to 3.8 min.", "Together these used 3.4 vCPU-hours.", "These runs were for 4 cuts of its faces together."]}}